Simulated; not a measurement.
{"formula": "CsBaSbF6", "space_group": "P3", "property": "effective masses", "method": {"name": "r²SCAN without spin–orbit coupling or phonons, as the bare bands' conductivity masses, averaged over each edge's carriers at 300 K", "program": "The DFT code and BoltzTraP2 26.3.1", "known_error": "We have no test on bands as narrow as its holes', whose masses depend strongly on the functional, and whose real carriers often hop as small polarons, while in our tests the electrons' masses of 12 semiconductors were 8% off HSE06's."}, "notes": ["A carrier's mass is the harmonic mean over directions.", "The distance to the next band is the least at one k-point, among the states within 0.1 eV of the edge.", "Spin–orbit coupling on its heavy atoms can change the masses markedly.", "Values are capped at 50 mₑ. A heavier mass is only rough, and the interpolation's noise can make it far too light.", "Coordinates of k are in the reciprocal axes of the conventional cell.", "The remaining notes are on the crystal's structure and ground state.", "The gap of a halide in r²SCAN is typically 25 to 35% too narrow, by our tests."], "values": {"electron_mass_mₑ": 1.7, "electron_masses_by_direction_mₑ": {"in the ab plane": 3.0, "along c": 0.95}, "electron_density_of_states_mass_mₑ": 4.3, "effective_density_of_conduction_states_at_300_K_per_cm3": 2.3e+20, "conduction_bottom_at": "M", "distance_to_the_next_conduction_band_eV": 0.24, "hole_mass_mₑ": 9.5, "hole_masses_by_direction_mₑ": {"in the ab plane": "over 50", "along c": 3.4}, "hole_density_of_states_mass_mₑ": 15, "effective_density_of_valence_states_at_300_K_per_cm3": 1.4e+21, "valence_top_at": "near k = (0.67, −0.33, 0.48)", "distance_to_the_next_valence_band_eV": 1.77}, "structure": {"cell": {"a": 6.72, "c": 4.163}, "sites": [["Cs", "1a", 0, 0, 0], ["Ba", "1b", "1/3", "2/3", 0.4099], ["Sb", "1c", "2/3", "1/3", 0.7842], ["F", "3d", 0.0575, 0.4483, 0.9058], ["F", "3d", 0.4041, 0.2678, 0.4763]], "relaxed_in": "r²SCAN", "starting_structure": "a calculated one from the Alexandria database"}, "ground_state": {"method": "r²SCAN", "program": "dft", "energy_above_hull_meV_per_atom": 46, "magnetic_order": "none"}, "notes_on_the_results": {"notes": ["Holes, whose edge lies at a point near k = (0.67, −0.33, 0.48): 97 mₑ in the ab plane and 3.39 along c, with a harmonic mean of 9.52. Their density-of-states mass, with all bands and valleys, is 14.6 mₑ. At the edge's own wavevector, the next band lies 1.86 eV lower. Among the states within 0.1 eV of the edge, that vertical distance falls to about 1.77 eV."]}, "run_times": {"this_property": ["r²SCAN single point with band energies, 2 runs (9 atoms, 72 k-points): 12 s (bands at 1 k-point) and 25 s (bands at 58 k-points) on 4 vCPUs (Intel Xeon).", "r²SCAN single point with band energies, 4 runs (9 atoms, 72 k-points): from 16 s (bands at 263 k-points) to 25 s (bands at 320 k-points) on 16 vCPUs (Intel Xeon), summing to 77 s.", "BoltzTraP2, band interpolation and Boltzmann transport (9 atoms, 4 bands, 583 irreducible k-points): 5 s on 4 vCPUs (Intel Xeon).", "Together these used 23 vCPU-minutes."]}}